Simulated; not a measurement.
{"formula": "Ag3MnBr2F6", "space_group": "C2/m", "property": "Bader charges", "method": {"name": "r²SCAN+U (U = 1.7 eV on Mn), with Bader's analysis of the density", "program": "our DFT code", "known_error": "In our tests on over 100 crystals, our DFT code's and VASP's mean charges of an element differed by 0.01 e in the median, and by about 0.3 e at most, in perchlorates, where our DFT code's match a calculation with all the electrons."}, "notes": ["Sites are numbered by element in the order of the structure's list, and are given only where an element's atoms differ by 0.05 e or more.", "A Bader charge is not an oxidation state: in a salt it's usually smaller, and in an alloy it also counts how the atoms share the space.", "Our own script averages the atoms' charges, and gives any maximum of the density on a bond between two like atoms of a non-metal or metalloid to those atoms.", "Electrons between the atoms, as in an electride, count as an atom's unless the density has a maximum there.", "The remaining notes are on the crystal's structure and ground state.", "r²SCAN+U can choose the wrong magnetic order, or give one to a crystal that really has none."], "caution": "The crystal's structure or ground state is in some doubt; see the notes after the results.", "values": {"mean_charges_e": {"Ag": 0.77, "Mn": 2.26, "Br": -0.29, "F": -0.66}, "charges_of_unlike_sites_e": {"Ag1": 0.88, "Ag2": 0.72}, "mean_basin_volumes_Å3": {"Ag": 18.5, "Mn": 6.3, "Br": 27.8, "F": 13.8}}, "structure": {"cell": {"a": 12.908, "b": 6.331, "c": 4.901, "beta": 91.59}, "sites": [["Ag", "2a", 0, 0, 0], ["Ag", "4f", 0.25, 0.25, 0.5], ["Mn", "2d", 0, 0.5, 0.5], ["Br", "4i", 0.1936, 0, 0.8842], ["F", "4i", 0.383, 0, 0.2886], ["F", "8j", 0.0588, 0.2932, 0.2951]], "relaxed_in": "r²SCAN+U (U = 1.7 eV on Mn)", "starting_structure": "a calculated one from the Alexandria database"}, "ground_state": {"method": "r²SCAN+U", "program": "our DFT code", "energy_above_hull_meV_per_atom": 9, "magnetic_order": "ferromagnetic", "kind_of_order_is_decided_in_this_method": false}, "notes_on_the_results": {"notes": ["The remaining notes are on the crystal's structure and ground state.", "The magnetic order is undecided, since the lowest states are too close to rank with confidence.", "The ground state's Fermi level lies about 0.5 eV below a gap of about 1.4 eV, with 1 hole between them for every 12 atoms.", "The crystal comes out as a metal with its U, which suits insulators: a U favours moments, and an order of charges or orbitals that would open a gap can be missed."]}, "run_times": {"this_property": ["Our DFT code, r²SCAN+U single point with Bader charges (12 atoms, 512 k-points, spin-polarised): 1.9 min on 16 vCPUs (Intel Xeon)."]}}